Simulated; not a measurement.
{"material": "amorphous SiO₂/largely crystalline HfO₂ with an oxide layer of 75% Ti and 25% Ho", "family": "dipole layers between amorphous silica and largely crystalline hafnia", "design": {"dopant": "Ho", "codopant": "Ti", "share": 75}, "added_cations_1e14_per_cm2": {"Ho": 1.81, "Ti": 5.44}, "method": "Learned potentials made this structure. NEP89 quenched the two films, and PET-MAD relaxed them, and then, with every mass set to 25 u, melted the middle of the stack at 5000 K, held it at 3200 K for 4.5 ps, cooled it to 1400 K in 9 ps and then to 100 K, and relaxed it. r²SCAN in our DFT code at 500 eV (PAW, Γ point, dipole correction) then relaxed it for up to 12 steps, towards 0.12 eV/Å. Atoms tagged 0 stayed where the potentials put them, and those tagged 2 moved as one body. The undoped stacks' and crystalline oxides' values were calculated beforehand in our DFT code, with the same PAW files. A threshold shift is the vacuum step of a blank, which is the same stack with a layer of HfO₂, less this stack's. The learned potential is poor for open 4f shells, so it melted Y in place of Ho, and only the DFT relaxation tells the two apart. There Ho is trivalent, with its 4f electrons held in the core, so their levels are left out of the gap.", "check_against_measurements": "This method missed its check: for six elements, differences between mean shifts were 0.32 V off, where 0.25 was allowed and predicting no change gives 0.44. That supports a large change's direction, and not its size. The other quantities are unchecked. No measured shift was compared for Ho. Measured with Ti alone, in other stacks: about +0.25 V for 1 nm of its oxide (Maeng et al., Applied Physics Letters 96, 082905, 2010).", "limits": "There is no silicon channel, gate metal or fixed charge, and the layer was put at the interface by hand. The potentials have no explicit long-range electrostatics. PET-MAD's energies favour large dipoles more than r²SCAN's do, so it probably exaggerates differences between layers. The slab's free faces can set its gap. The melt's height is fixed by an assumed volume for each oxide, which the added thickness mostly repeats.", "note": "This is one small glass. Its step scatters from glass to glass by 0.6 to 1.2 V, depending on the layer, so only the mean of many is a prediction. A state's shares are as our DFT code divides it among the atoms, and another division would give other shares.", "caution": "Some of these results are doubtful; see the notes after them.", "zero_of_the_shifts": "The blank only adds HfO₂ to HfO₂, which should shift nothing, yet its vacuum step lies 0.26 ± 0.05 V from that of the stack with no layer, for an unknown cause. So the zero of these shifts is unsure by about that much, and those from the blank were mostly more negative than the measured ones. This layer's mean shift is negative from the blank and positive from the stack with no layer, so the calculation doesn't show which way it moves a threshold.", "threshold_shift_of_all_cells_V": {"mean": -0.212, "standard_error": 0.063, "cells": 127, "mean_from_the_stack_with_no_layer": 0.057}, "r2SCAN": {"vacuum_step_hafnia_less_silica_eV": -0.794, "slab_gap_eV": 2.985, "highest_filled_state_shares": {"O": 0.96, "Si": 0.0, "Hf": 0.04, "Ho": 0.0, "Ti": 0.0}, "lowest_empty_state_shares": {"O": 0.18, "Si": 0.01, "Hf": 0.01, "Ho": 0.0, "Ti": 0.8}, "threshold_shift_V": -0.629, "largest_force_left_eV_per_angstrom": 0.07, "dopants": {"Ho": {"effective_coordination_number": 5.12, "oxygen_bond_angstrom": 2.246, "share_of_its_oxygens_on_Si": 0.18, "share_of_its_oxygens_on_Hf": 0.73}, "Ti": {"effective_coordination_number": 4.0, "oxygen_bond_angstrom": 1.847, "share_of_its_oxygens_on_Si": 0.4, "share_of_its_oxygens_on_Hf": 0.4}}, "Si_O_Si_bridges": 42, "oxygens_on_one_Si": 12, "O_O_bonds": 0}, "structure_from_the_learned_potentials": {"cell_angstrom": [10.5, 10.5, 29.0], "elements": "O O Si O O O O O O Si Si O Si Si Si O O O Si O O O Si O O O Si Si O O Si O O O Si O Si O O Si O O O O O Si O Si O Si Si O O Si Si Si O O O O O Si O O O O Si Si O O O O Hf Hf O Hf O O Hf O Hf O O Hf Hf O Hf O Hf O O O O O O Hf O O O O O Hf O Hf O O Hf Hf O O Hf O O O O O O O O O Hf O O O O Hf O O Hf Hf Hf O O Hf O Hf Hf O O O O O Hf O O Ho O O O O Ti O Ti O Ti Ti O Ti Ho Ti O O O O O O O", "tags": "10000100011111010100010000011110100100011101110110011100100100010010101011121212111122212122221111112211112121212221212212112212111122222222112211111111111111111111111", "positions_angstrom": [[5.465, 4.392, 10.222], [2.27, 1.735, 8.478], [4.449, 5.534, 6.28], [8.019, 7.15, 5.288], [8.524, 3.012, 6.512], [0.534, 4.004, 10.717], [5.318, 6.712, 5.54], [0.569, 9.319, 8.728], [6.514, 10.289, 7.778], [2.9, 0.752, 9.642], [0.106, 7.09, 11.787], [5.894, 8.617, 9.9], [7.809, 1.914, 15.432], [1.501, 9.867, 11.97], [6.81, 8.898, 8.596], [6.121, 2.603, 11.861], [5.598, 1.404, 5.915], [8.333, 9.044, 9.205], [6.651, 0.181, 6.18], [6.735, 7.722, 7.486], [9.37, 0.597, 7.932], [7.635, 2.004, 13.84], [8.494, 4.187, 7.625], [1.124, 5.967, 8.403], [9.398, 8.479, 6.979], [2.342, 7.92, 7.257], [1.857, 1.486, 6.89], [9.934, 3.466, 11.913], [2.905, 9.052, 12.238], [7.811, 8.858, 18.144], [7.542, 1.818, 12.232], [7.057, 4.287, 8.325], [4.505, 0.624, 12.797], [2.818, 5.676, 6.186], [5.484, 4.293, 8.67], [4.347, 1.211, 10.262], [4.62, 2.615, 6.413], [8.17, 0.663, 5.743], [8.886, 5.684, 7.209], [5.859, 7.826, 11.326], [0.46, 8.657, 11.53], [4.728, 6.66, 11.189], [1.88, 10.378, 6.658], [10.428, 9.043, 15.159], [9.033, 2.136, 11.633], [0.078, 5.024, 9.427], [4.791, 5.529, 7.876], [5.355, 1.182, 11.529], [5.44, 8.721, 12.606], [1.972, 9.331, 7.892], [1.638, 6.504, 6.937], [8.776, 4.558, 12.172], [1.153, 0.178, 13.283], [4.978, 5.102, 11.563], [9.27, 1.555, 6.608], [6.573, 7.714, 5.866], [10.076, 6.304, 10.388], [0.367, 1.914, 6.331], [4.869, 4.063, 5.681], [6.878, 0.441, 11.579], [4.868, 2.918, 8.014], [9.285, 6.987, 6.326], [3.149, 9.836, 8.884], [7.292, 7.164, 11.726], [9.59, 3.572, 8.653], [6.321, 9.27, 5.393], [4.161, 9.548, 13.112], [9.541, 9.507, 8.235], [1.798, 0.485, 10.796], [3.066, 2.214, 6.093], [3.587, 4.301, 11.81], [0.346, 6.641, 5.935], [4.61, 4.784, 19.446], [8.101, 4.862, 19.574], [10.041, 0.692, 20.143], [2.968, 0.752, 22.175], [6.403, 0.301, 19.964], [8.218, 9.844, 21.696], [4.354, 9.726, 19.465], [6.467, 7.439, 23.709], [9.847, 1.907, 17.487], [3.014, 0.583, 20.021], [9.991, 5.806, 20.15], [6.323, 1.952, 18.498], [9.968, 6.0, 22.186], [2.964, 4.626, 23.66], [8.221, 3.335, 23.282], [7.751, 5.352, 17.667], [4.719, 8.587, 23.28], [4.162, 5.879, 17.731], [1.219, 7.116, 21.894], [4.717, 1.87, 21.889], [4.718, 7.118, 21.891], [2.966, 9.876, 23.643], [8.864, 0.768, 15.819], [8.466, 10.036, 19.525], [1.109, 2.134, 18.548], [6.59, 3.439, 19.721], [9.585, 3.528, 18.861], [4.449, 6.57, 15.316], [9.966, 7.438, 23.709], [2.968, 5.999, 22.186], [2.232, 0.083, 17.542], [1.039, 4.032, 19.536], [4.905, 3.358, 17.785], [3.027, 3.426, 19.477], [6.467, 6.002, 22.183], [5.088, 10.4, 16.129], [9.972, 2.185, 23.703], [4.748, 0.727, 18.104], [8.218, 8.59, 23.281], [0.667, 2.086, 15.813], [8.223, 4.594, 21.703], [1.222, 1.87, 21.884], [1.214, 9.841, 21.696], [3.85, 9.496, 14.718], [6.47, 9.882, 23.652], [2.467, 3.756, 16.649], [4.723, 9.842, 21.697], [9.973, 4.628, 23.66], [1.146, 10.231, 19.248], [2.968, 2.182, 23.709], [6.368, 5.911, 20.064], [2.619, 8.586, 19.39], [4.714, 4.592, 21.704], [4.717, 3.335, 23.284], [9.244, 7.178, 16.252], [6.468, 4.628, 23.654], [3.044, 2.031, 17.769], [8.621, 9.257, 16.391], [1.221, 7.071, 19.599], [2.965, 5.969, 20.167], [8.217, 7.119, 21.892], [9.97, 0.75, 22.176], [6.468, 2.188, 23.705], [1.218, 8.585, 23.281], [6.468, 0.753, 22.178], [2.97, 7.436, 23.712], [9.967, 9.88, 23.651], [8.219, 1.87, 21.89], [10.408, 8.587, 19.539], [3.64, 1.441, 15.845], [1.221, 3.334, 23.282], [1.218, 4.59, 21.701], [6.037, 5.081, 12.786], [4.408, 4.459, 15.881], [8.132, 1.254, 18.371], [1.494, 6.28, 12.2], [7.626, 5.585, 14.765], [6.394, 1.709, 16.237], [3.689, 7.318, 16.656], [1.861, 7.436, 16.044], [7.747, 5.846, 12.926], [0.05, 5.119, 15.533], [1.228, 3.75, 15.298], [0.232, 7.288, 15.169], [0.543, 3.431, 13.122], [8.67, 5.264, 16.161], [1.675, 0.079, 15.339], [1.995, 4.6, 12.523], [10.101, 10.341, 17.736], [1.182, 5.559, 18.337], [2.629, 4.48, 14.239], [4.59, 8.837, 17.448], [8.57, 3.205, 16.139], [6.817, 9.571, 15.604], [9.731, 6.921, 13.18]]}, "structure_after_r2SCAN": {"cell_angstrom": [10.5, 10.5, 29.0], "elements": "O O Si O O O O O O Si Si O Si Si Si O O O Si O O O Si O O O Si Si O O Si O O O Si O Si O O Si O O O O O Si O Si O Si Si O O Si Si Si O O O O O Si O O O O Si Si O O O O Hf Hf O Hf O O Hf O Hf O O Hf Hf O Hf O Hf O O O O O O Hf O O O O O Hf O Hf O O Hf Hf O O Hf O O O O O O O O O Hf O O O O Hf O O Hf Hf Hf O O Hf O Hf Hf O O O O O Hf O O Ho O O O O Ti O Ti O Ti Ti O Ti Ho Ti O O O O O O O", "tags": "10000100011111010100010000011110100100011101110110011100100100010010101011121212111122212122221111112211112121212221212212112212111122222222112211111111111111111111111", "positions_angstrom": [[5.43, 4.407, 10.212], [2.27, 1.735, 8.478], [4.449, 5.534, 6.28], [8.019, 7.15, 5.288], [8.524, 3.012, 6.512], [0.455, 4.009, 10.681], [5.318, 6.712, 5.54], [0.569, 9.319, 8.728], [6.514, 10.289, 7.778], [2.815, 0.732, 9.644], [-0.047, 7.068, 11.682], [5.829, 8.627, 9.847], [7.443, 1.909, 15.285], [1.303, 9.85, 11.843], [6.81, 8.898, 8.596], [5.981, 2.568, 11.784], [5.598, 1.404, 5.915], [8.33, 9.042, 9.203], [6.651, 0.181, 6.18], [6.735, 7.722, 7.486], [9.37, 0.597, 7.932], [7.516, 2.043, 13.692], [8.494, 4.187, 7.625], [1.124, 5.967, 8.403], [9.398, 8.479, 6.979], [2.342, 7.92, 7.257], [1.857, 1.486, 6.89], [9.759, 3.429, 11.783], [2.73, 9.065, 12.048], [7.378, 8.79, 17.942], [7.413, 1.79, 12.107], [7.057, 4.287, 8.325], [4.372, 0.574, 12.805], [2.818, 5.676, 6.186], [5.484, 4.293, 8.67], [4.22, 1.204, 10.29], [4.62, 2.615, 6.413], [8.17, 0.663, 5.743], [8.886, 5.684, 7.209], [5.694, 7.809, 11.247], [0.274, 8.632, 11.409], [4.548, 6.666, 11.055], [1.88, 10.378, 6.658], [10.022, 9.022, 14.97], [8.887, 2.091, 11.456], [0.033, 5.022, 9.375], [4.791, 5.529, 7.876], [5.224, 1.138, 11.54], [5.232, 8.675, 12.53], [1.972, 9.331, 7.892], [1.638, 6.504, 6.937], [8.591, 4.515, 11.989], [0.916, 0.129, 13.153], [4.782, 5.12, 11.477], [9.27, 1.555, 6.608], [6.573, 7.714, 5.866], [9.939, 6.284, 10.28], [0.367, 1.914, 6.331], [4.869, 4.063, 5.681], [6.735, 0.391, 11.533], [4.868, 2.918, 8.014], [9.285, 6.987, 6.326], [3.149, 9.836, 8.884], [7.118, 7.134, 11.643], [9.59, 3.572, 8.653], [6.321, 9.27, 5.393], [3.938, 9.496, 13.013], [9.541, 9.507, 8.235], [1.62, 0.49, 10.699], [3.066, 2.214, 6.093], [3.392, 4.302, 11.651], [0.346, 6.641, 5.935], [4.12, 4.759, 19.253], [7.632, 4.833, 19.389], [9.538, 0.663, 19.937], [2.458, 0.714, 21.972], [5.91, 0.266, 19.77], [7.708, 9.806, 21.494], [3.85, 9.705, 19.264], [5.957, 7.401, 23.507], [9.403, 1.855, 17.352], [2.525, 0.56, 19.832], [9.494, 5.782, 19.946], [5.874, 1.918, 18.327], [9.458, 5.962, 21.984], [2.454, 4.588, 23.457], [7.711, 3.297, 23.08], [7.34, 5.359, 17.48], [4.209, 8.549, 23.078], [3.684, 5.861, 17.531], [0.709, 7.078, 21.691], [4.206, 1.833, 21.687], [4.208, 7.08, 21.689], [2.456, 9.838, 23.44], [8.451, 0.731, 15.685], [7.985, 9.97, 19.335], [0.654, 2.096, 18.382], [6.146, 3.399, 19.536], [9.102, 3.479, 18.703], [4.114, 6.522, 15.12], [9.456, 7.4, 23.506], [2.458, 5.961, 21.984], [1.791, 0.024, 17.404], [0.574, 3.993, 19.353], [4.454, 3.33, 17.616], [2.56, 3.387, 19.283], [5.957, 5.964, 21.981], [4.691, 10.396, 15.958], [9.462, 2.148, 23.5], [4.293, 0.711, 17.913], [7.708, 8.552, 23.079], [0.275, 2.014, 15.671], [7.713, 4.556, 21.501], [0.712, 1.832, 21.682], [0.703, 9.804, 21.493], [3.506, 9.402, 14.58], [5.96, 9.844, 23.45], [2.06, 3.717, 16.493], [4.213, 9.805, 21.494], [9.463, 4.59, 23.458], [0.663, 10.178, 19.091], [2.458, 2.144, 23.507], [5.87, 5.875, 19.854], [2.131, 8.542, 19.212], [4.204, 4.554, 21.501], [4.207, 3.297, 23.082], [8.935, 7.146, 16.129], [5.958, 4.591, 23.452], [2.583, 1.988, 17.596], [8.212, 9.214, 16.213], [0.721, 7.029, 19.383], [2.447, 5.908, 19.956], [7.706, 7.081, 21.69], [9.46, 0.713, 21.974], [5.958, 2.15, 23.503], [0.708, 8.548, 23.078], [5.958, 0.715, 21.975], [2.46, 7.398, 23.51], [9.457, 9.842, 23.449], [7.709, 1.832, 21.687], [9.909, 8.544, 19.365], [3.173, 1.364, 15.664], [0.711, 3.297, 23.08], [0.708, 4.553, 21.499], [5.797, 5.075, 12.728], [3.985, 4.442, 15.757], [7.659, 1.179, 18.17], [1.339, 6.267, 12.103], [7.395, 5.606, 14.611], [5.976, 1.728, 15.998], [3.329, 7.312, 16.427], [1.519, 7.457, 15.799], [7.529, 5.771, 12.794], [-0.291, 5.052, 15.355], [0.857, 3.66, 15.118], [-0.126, 7.279, 14.98], [0.317, 3.378, 13.019], [8.363, 5.244, 16.047], [1.28, 0.006, 15.228], [1.799, 4.564, 12.396], [9.657, 10.279, 17.563], [0.666, 5.505, 18.124], [2.358, 4.383, 14.113], [4.182, 8.823, 17.273], [8.181, 3.184, 16.032], [6.41, 9.551, 15.425], [9.557, 6.878, 13.053]]}, "notes_on_the_results": {"known_limit": "Where our DFT code holds a lanthanide's 4f shell in the core, it uses pslibrary's PAW files with an added f projector. That projector was set by agreement with VASP, so a repeat in VASP isn't wholly independent. "}, "run_times": ["melt and quench of 2 cells with the learned potential PET-MAD, 64 runs (167 atoms): 1,998 to 6,622 s each on 4 vCPUs (AMD EPYC, Intel Xeon).", "r²SCAN relaxation in our DFT code, 128 runs (167 atoms): 124 to 1,223 s each on 16 vCPUs (AMD EPYC, Intel Xeon).", "HSE06 single point in our DFT code, 4 runs (167 atoms): 518 to 1,206 s each on 16 vCPUs (AMD EPYC, Intel Xeon)."]}